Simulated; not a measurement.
{"formula": "Zr8C3As2N3", "space_group": "P-3m1", "property": "Bader charges", "method": {"name": "r²SCAN, with Bader's analysis of the density", "program": "our DFT code", "known_error": "In our tests on over 100 crystals, our DFT code's and VASP's mean charges of an element differed by 0.01 e in the median, and by about 0.3 e at most, in perchlorates, where our DFT code's match a calculation with all the electrons."}, "notes": ["Sites are numbered by element in the order of the structure's list, and are given only where an element's atoms differ by 0.05 e or more.", "A Bader charge is not an oxidation state: in a salt it's usually smaller, and in an alloy it also counts how the atoms share the space.", "Our own script averages the atoms' charges, and gives any maximum of the density on a bond between two like atoms of a non-metal or metalloid to those atoms.", "Electrons between the atoms, as in an electride, count as an atom's unless the density has a maximum there."], "values": {"mean_charges_e": {"Zr": 1.87, "C": -2.08, "As": -1.42, "N": -1.97}, "charges_of_unlike_sites_e": {"Zr1": 1.83, "Zr2": 1.72, "Zr3": 1.96, "Zr4": 1.98}, "mean_basin_volumes_Å3": {"Zr": 12.3, "C": 14.9, "As": 23.0, "N": 13.2}}, "structure": {"cell": {"a": 3.377, "c": 23.161}, "sites": [["Zr", "2c", 0, 0, 0.17], ["Zr", "2c", 0, 0, 0.336], ["Zr", "2d", "1/3", "2/3", 0.0566], ["Zr", "2d", "1/3", "2/3", 0.4429], ["C", "1a", 0, 0, 0], ["C", "2d", "1/3", "2/3", 0.8811], ["As", "2d", "1/3", "2/3", 0.2542], ["N", "1b", 0, 0, 0.5], ["N", "2d", "1/3", "2/3", 0.6104]], "relaxed_in": "r²SCAN", "starting_structure": "a calculated one from the Open Quantum Materials Database"}, "ground_state": {"method": "r²SCAN", "program": "our DFT code", "energy_above_hull_meV_per_atom": 97, "magnetic_order": "none"}, "run_times": {"this_property": ["Our DFT code, r²SCAN single point with Bader charges (16 atoms, 450 k-points): 24 s on 16 vCPUs (Intel Xeon)."]}}